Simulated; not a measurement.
{"formula": "LaNi2Cu", "space_group": "R-3m", "property": "relaxed structure and formation energy", "method": {"name": "r²SCAN", "program": "dft", "known_error": "On alloys and other crystals with few anions or none in our tests, it missed measured formation enthalpies by 0.05 eV per atom and volumes by 1.5% on average. Its competing phases and elements may have used any of our builds. Put on one zero, their energies agreed within 0.13 meV per atom in nine of ten, but about one magnetic run in fifty ended in another state."}, "notes": ["A learned potential took the relaxation's first steps, and DFT finished it. No distortion of lower symmetry was looked for, except any that an order of spins or orbitals brings, so the crystal may be unstable against one.", "The hull is built from a list of measured and predicted phases of these elements, in the same method. Most of those were relaxed by a learned potential and then loosely by DFT, which in a few left the potential's cell as it was.", "In our tests the cohesive energies of 22 transition metals missed by 0.4 eV per atom on average, and a compound carries its elements' errors in proportion.", "The states at the Fermi level are averaged over about 0.1 eV.", "A label such as La1 counts that element's sites, in the structure's order.", "The formation energy is relative to double hcp La, ferromagnetic fcc Ni and fcc Cu.", "Our list of phases has no other structure of this formula, so none was compared."], "structure": {"cell": {"a": 5.097, "c": 24.833}, "sites": [["La", "3a", 0, 0, 0], ["La", "6c", 0, 0, 0.1361], ["Ni", "18h", 0.1657, 0.8343, 0.4142], ["Cu", "3b", 0, 0, 0.5], ["Cu", "6c", 0, 0, 0.3326]], "relaxed_in": "r²SCAN", "before_relaxation": {"source": "a calculated one from the Alexandria database", "space_group": "R-3m", "cell": {"a": 5.145, "c": 25.032}, "sites": [["La", "3a", 0, 0, 0], ["La", "6c", 0, 0, 0.1363], ["Ni", "18h", 0.1663, 0.8337, 0.4146], ["Cu", "3b", 0, 0, 0.5], ["Cu", "6c", 0, 0, 0.3327]]}}, "values": {"formation_energy_eV_per_atom": -0.229, "energy_above_hull_meV_per_atom": 14, "cohesive_energy_eV_per_atom": 4.51, "band_gap_eV": 0.0, "states_at_fermi_level_per_eV_per_atom": 0.62, "unenhanced_sommerfeld_coefficient_mJ_per_K2_per_mol_of_atoms": 1.47, "density_g_per_cm3": 8.55, "volume_Å3_per_atom": 15.52, "magnetic_order": "none", "dimensions_of_bonding": 3, "is_polar": false, "nearest_neighbours_Å": {"Ni–Cu": 2.48, "La–Ni": 2.89, "La–Cu": 2.94}, "neighbours": {"La1": "6 Cu at 2.94 Å, 12 Ni at 3.24 Å and 2 La at 3.38 Å", "La2": "9 Ni (6 at 2.89 and 3 at 3.25 Å), 3 Cu at 3.04 Å and 4 La (3 at 3.31 and 1 at 3.38 Å)", "Ni": "3 Cu (1 at 2.48, 1 at 2.50 and 1 at 2.59 Å), 4 Ni (2 at 2.53 and 2 at 2.56 Å) and 5 La (2 at 2.89, 2 at 3.24 and 1 at 3.25 Å) [icosahedron]", "Cu1": "6 Ni at 2.59 Å and 6 La at 3.04 Å [icosahedron]", "Cu2": "6 Ni (3 at 2.48 and 3 at 2.50 Å), 3 La at 2.94 Å and 3 Cu at 2.94 Å"}, "lowest_mixture_of_other_formulas": [{"formula": "La7Ni16", "space_group": "I-42m", "share_of_atoms": 0.523, "formation_energy_eV_per_atom": -0.278, "structure_is_from": "the Materials Project"}, {"formula": "LaNi2Cu3", "space_group": "P6/mmm", "share_of_atoms": 0.409, "formation_energy_eV_per_atom": -0.204, "structure_is_from": "the Materials Project"}, {"formula": "LaCu2", "space_group": "P6/mmm", "share_of_atoms": 0.068, "formation_energy_eV_per_atom": -0.195, "structure_is_from": "the Materials Project"}], "energy_above_that_mixture_meV_per_atom": 14}, "notes_on_the_results": {"notes": ["The relaxed crystal is itself among the listed phases, one from Alexandria.", "No lower state came from starting with parallel spins."]}, "run_times": {"relaxation_and_ground_state": ["The learned potential PET-OMat, first guess at the structure, which DFT may not use (12 atoms): 9 s on 4 vCPUs (AMD EPYC).", "r²SCAN single point, 5 runs (12 atoms): from 10 s (196 k-points, light settings) to 23 s (500 k-points) on 4 vCPUs (AMD EPYC), summing to 78 s.", "r²SCAN relaxation (12 atoms, 242 k-points, 6 steps): 13 s on 16 vCPUs (AMD EPYC).", "r²SCAN single point with band energies (12 atoms, 256 k-points, bands at 150 k-points): 15 s on 16 vCPUs (AMD EPYC).", "Together these used 13 vCPU-minutes."]}}